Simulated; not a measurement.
{"formula": "Pd3CuTe", "space_group": "P2_1/m", "property": "optical response and colour of a metal", "method": {"name": "r²SCAN", "program": "dft", "known_error": "In our tests on 21 metals, its reflectance near 633 nm missed the measured one by 4 percentage points in the median, but by 19 to 28 in copper, TiN and AuAl₂, and in an earlier test by 38 in VN."}, "notes": ["The spectrum is that of independent particles, without local fields or spin–orbit coupling. The free electrons' damping isn't calculated, but taken as 0.1 eV. The transitions between bands are smeared by 0.1 eV, and their lifetimes, which would smooth peaks and dips, are left out.", "A reflectance is a flat surface's at normal incidence, and the colour is that of its mirror reflection in daylight. They and ε are means over polarisations. The film is free-standing and has that mean ε, and the sunlight is AM1.5G. The sphere is far smaller than the wavelength, and a value for a range is a mean over photon energy.", "r²SCAN puts the filled d bands of Cu too high, so any transitions from them begin too low, in a true metal by some tenths of an eV.", "The lowest plasmon is taken as the first energy at which ε₁ rises through zero with an ε₂ under 2, or under 5 if that zero is sharp. The strongest peak of energy loss can lie far higher. Over 8 eV ε₁ often grazes zero, so the plasmon can be many eV wide, and another zero could have counted. Its energy hasn't been tested against measurement."], "structure": {"cell": {"a": 5.207, "b": 4.389, "c": 7.399, "beta": 110.1}, "sites": [["Pd", "2e", 0.1628, 0.25, 0.4848], ["Pd", "2e", 0.3161, 0.25, 0.9125], ["Pd", "2e", 0.7354, 0.25, 0.7282], ["Cu", "2e", 0.9723, 0.25, 0.0986], ["Te", "2e", 0.606, 0.25, 0.2969]], "relaxed_in": "r²SCAN", "starting_structure": "a calculated one from the Alexandria database"}, "values": {"unscreened_plasma_energy_of_free_electrons_eV": 4.16, "least_unscreened_plasma_energy_over_polarisations_eV": 3.23, "polarisation_of_plasmon_and_onset": "in the direction in which the crystal conducts best", "lowest_plasmon_eV": 13.46, "interband_onset_eV": null, "reflectance_percent": {"450 nm": 50, "550 nm": 53, "633 nm": 57, "650 nm": 58}, "permittivity_at_633_nm": {"ε1": -4.7, "ε2": 17}, "interband_ε2": {"0.5 eV": 74, "0.75 eV": 45, "1 eV": 38, "1.25 eV": 31, "1.5 eV": 24, "2 eV": 16, "3 eV": 10, "5 eV": 6.3}, "plasmonic_quality_−ε1/ε2_at_633_nm": 0.28, "colour_CIELAB": {"L*": 78, "a*": 1, "b*": 4, "C*": 4}, "sunlight_absorbed_by_an_opaque_piece_percent": 40, "daylight_through_a_10_nm_film_percent": 28, "width_of_hyperbolic_range_eV": 0.0, "absorption_of_a_small_sphere_in_water_um2_per_um3": {"400 to 700 nm": 19, "700 to 1350 nm": 5.1}, "mean_interband_ε2_from_800_to_2500_nm": 40}, "ground_state": {"method": "r²SCAN", "program": "dft", "energy_above_hull_meV_per_atom": 79, "magnetic_order": "none"}, "notes_on_the_results": {"notes": ["The free electrons' plasma energy is 4.16 eV (5.1 along b, 4.0 at 26° from c and 3.2 at 46° from a). The plasmon is given for light polarised in the direction in which the crystal conducts best. That polarisation's ε₁ first rises through zero at 5.26 eV, but with an ε₂ of 5.9 that is too damped to count as a plasmon. The lowest zero that is sharp, or has little loss, is the plasmon at 13.46 eV.", "For light polarised in the direction in which the crystal conducts best, the ε₂ of the transitions between bands is already over 1 at 0.3 eV, the lowest energy that is looked at, so no onset is given. A clear window, in which it stays under 1 just above the plasmon, is looked for only where the plasmon lies under 5 eV.", "At 633 nm, depending on the polarisation, the reflectance runs from 54 to 60%, a contrast of 6 points.", "The absorption of a small sphere of it in water has no strong, clear peak between 0.5 and 5 eV, but rises to 68 μm² per μm³ by 5 eV. The sphere's plasmon needs ε₁ near −3.5 and a small ε₂.", "From 3.67 eV to 4.78 eV, ε₁ is negative for one polarisation and positive for another, and that is the widest of several such stretches. But to count as hyperbolic it has to be larger in size than ε₂ in both, and no such range is 0.05 eV wide. Within that stretch it comes nearest at 4.04 eV, where ε is −0.97 + 8.5i along c and 0.55 + 8.4i perpendicular to the bc plane."]}, "run_times": {"this_property": ["r²SCAN single point with independent-particle optics (10 atoms, 350 k-points, 175-point k-mesh for the optics, 171 bands, k·p interpolation between the k-points): 5.9 min on 4 vCPUs (Intel Xeon)."]}}